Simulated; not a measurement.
{"formula": "ScRuCuAl", "space_group": "Pmmm", "property": "plasma frequency and Fermi velocity", "method": {"name": "r²SCAN", "program": "The DFT code and BoltzTraP2 26.3.1", "known_error": "In our tests on 28 metals, its plasma frequencies missed the measured ones by 13% in the median and were mostly too high, most of all in the magnets Fe and FeSn, at 1.7 and 2.6 times the measured."}, "notes": ["BoltzTraP2 interpolated the bands from 1344 irreducible k-points. The sums over the Fermi surface are at 300 K, without spin–orbit coupling. The plasma frequency is Drude's, unscreened. All electrons are taken to have one mean free path λ, which isn't calculated. Correlations that make electrons heavier are left out."], "structure": {"cell": {"a": 3.202, "b": 4.217, "c": 4.361}, "sites": [["Sc", "1a", 0, 0, 0], ["Ru", "1f", 0.5, 0.5, 0], ["Cu", "1d", 0.5, 0, 0.5], ["Al", "1g", 0, 0.5, 0.5]], "relaxed_in": "r²SCAN", "starting_structure": "a calculated one from the Alexandria database"}, "values": {"plasma_frequency_eV": 5.62, "rms_fermi_velocity_1e5_m_per_s": 6.21, "resistivity_times_mean_free_path_1e-16_ohm_m2": 10.3, "lowest_plasma_frequency_eV": 4.68, "highest_plasma_frequency_eV": 6.41, "resistivity_times_mean_free_path_along_best_axis_1e-16_ohm_m2": 8.42, "resistivity_times_mean_free_path_along_worst_axis_1e-16_ohm_m2": 13.2}, "ground_state": {"method": "r²SCAN", "program": "dft", "energy_above_hull_meV_per_atom": 60, "magnetic_order": "none"}, "notes_on_the_results": {"notes": ["The plasma frequency is 6.41 eV along c, 5.64 along b and 4.68 along a, with a root mean square of 5.62. On their own k-mesh, these sums have 0.46 states per eV and atom at the Fermi level.", "The resistivity times λ is 8.42 × 10⁻¹⁶ Ω m² along c, 10.3 along b and 13.2 along a, with a harmonic mean of 10.3."]}, "run_times": {"this_property": ["r²SCAN single point with band energies, 4 runs (4 atoms, 756 k-points): from 10 s (bands at 216 k-points) to 18 s (bands at 320 k-points) on 4 vCPUs (Intel Xeon), summing to 57 s.", "r²SCAN single point with band energies (4 atoms, 756 k-points, bands at 1,344 k-points): 6 s on 16 vCPUs (Intel Xeon).", "BoltzTraP2, band interpolation and Boltzmann transport, 3 runs (4 atoms, 3 bands): from 7 s (540 irreducible k-points) to 11 s (1,344 irreducible k-points) on 4 vCPUs (AMD EPYC), summing to 26 s.", "Together these used 7.1 vCPU-minutes."]}}